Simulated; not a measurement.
{"formula": "Gd3AlVS7", "space_group": "P6_3", "property": "Mössbauer parameters", "of": {"nucleus": "155Gd"}, "method": {"name": "r²SCAN", "program": "dft", "known_error": "In our tests its isomer shifts missed 17 measured ones by 0.02 mm/s on average, of a range of 0.7."}, "notes": ["The parameters are for atoms at rest. Velocities are for the γ ray of 86.5 keV. The coupling is eQVzz, for the ground level's tabulated quadrupole moment Q of +1270 mb (Stone, IAEA, INDC(NDS)-0833, 2021).", "The isomer shift is against a source in SmPd₃, from the density at the nucleus by a straight line that is fitted to the measured shifts of 17 sites. Thirteen of those sites are in closely related silicides, and none is in an oxide. In our tests on three metals, Vzz was 0.4 to 1.6 times the measured one.", "Spin–orbit coupling is left out, which can move the gradients at and beside Gd. In our tests it moved some heavy elements' by next to nothing, and Bi's in Bi₂Se₃ by over half.", "The gradients are those of the magnetic state, whose order, uneven filling of the orbitals or slight distortion can give a site a gradient or an asymmetry that the structure's symmetry forbids.", "A range runs over a site's atoms, which the magnetic state makes differ.", "The remaining notes are on the crystal's structure and ground state.", "r²SCAN can choose the wrong magnetic order, or give one to a crystal that really has none."], "caution": "The crystal's structure or ground state is in some doubt; see the notes after the results.", "structure": {"cell": {"a": 9.707, "c": 6.17}, "sites": [["Gd", "6c", 0.1535, 0.3782, 0], ["Al", "2b", "1/3", "2/3", 0.4246], ["V", "2a", 0, 0, 0.3363], ["S", "2b", "1/3", "2/3", 0.786], ["S", "6c", 0.1006, 0.2347, 0.5891], ["S", "6c", 0.0925, 0.5707, 0.273]], "relaxed_in": "r²SCAN", "starting_structure": "a calculated one from the Materials Project"}, "values": {"sites": {"Gd": {"isomer_shift_mm_per_s": 0.59, "quadrupole_coupling_mm_per_s": -5.31, "Vzz_1e21_V_per_m2": -12.1, "asymmetry": {"from": 0.28, "to": 0.3}, "Vzz_axis": "at 45° to its shortest bond (to S)"}}}, "ground_state": {"method": "r²SCAN", "program": "dft", "energy_above_hull_meV_per_atom": 0, "magnetic_order": "antiferromagnetic", "kind_of_order_is_decided_in_this_method": false}, "notes_on_the_results": {"notes": ["No hyperfine field is given, since in our tests at Eu and Gd its contact part was 3 to 8 times the whole measured field.", "The remaining notes are on the crystal's structure and ground state.", "The magnetic order is undecided, since the lowest states are too close to rank with confidence.", "Without a U, the gap in r²SCAN of a compound with moments on an open d shell can be several times too narrow."]}, "run_times": {"this_property": ["r²SCAN single point with electric field gradients (24 atoms, 96 k-points, spin-polarised): 2.9 min on 16 vCPUs (AMD EPYC)."]}}